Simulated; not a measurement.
{"formula": "La2Rh3Ir2B4", "space_group": "Fmmm", "property": "Bader charges", "method": {"name": "r²SCAN, with Bader's analysis of the density", "program": "our DFT code", "known_error": "In our tests on over 100 crystals, our DFT code's and VASP's mean charges of an element differed by 0.01 e in the median, and by about 0.3 e at most, in perchlorates, where our DFT code's match a calculation with all the electrons."}, "notes": ["A Bader charge is not an oxidation state: in a salt it's usually smaller, and in an alloy it also counts how the atoms share the space.", "Our own script averages the atoms' charges, and gives any maximum of the density on a bond between two like atoms of a non-metal or metalloid to those atoms.", "Electrons between the atoms, as in an electride, count as an atom's unless the density has a maximum there.", "The values leave out spin–orbit coupling."], "values": {"mean_charges_e": {"La": 1.58, "Rh": -0.5, "Ir": -0.59, "B": -0.12}, "mean_basin_volumes_Å3": {"La": 19.5, "Rh": 16.4, "Ir": 17.6, "B": 8.6}}, "structure": {"cell": {"a": 5.553, "b": 10.039, "c": 11.329}, "sites": [["La", "8i", 0, 0, 0.3571], ["Rh", "4a", 0, 0, 0], ["Rh", "8f", 0.25, 0.25, 0.25], ["Ir", "8e", 0.25, 0.25, 0], ["B", "16m", 0, 0.1632, 0.1287]], "relaxed_in": "r²SCAN", "starting_structure": "a calculated one from the Open Quantum Materials Database"}, "ground_state": {"method": "r²SCAN", "program": "our DFT code", "energy_above_hull_meV_per_atom": 31, "magnetic_order": "none"}, "notes_on_the_results": {"notes": ["The remaining notes are on the crystal's structure and ground state.", "Another structure of this formula, one from OQMD in space group Fmmm too but with its atoms arranged differently, lies 29 meV per atom below the crystal."]}, "run_times": {"this_property": ["Our DFT code, r²SCAN single point with Bader charges (11 atoms, 640 k-points): 16 s on 16 vCPUs (AMD EPYC)."]}}